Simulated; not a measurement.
{"material": "amorphous Si₅₅Y₄₀B₅ oxynitride with 43% N", "nominal_atomic_percent": {"B": 2.03, "N": 25.53, "O": 33.84, "Si": 22.35, "Y": 16.25}, "how_its_cells_were_made": "The learned potential PET-MAD-S 1.6 cooled 6 melts of about 100 atoms (starting temperature 4100 to 4500 K) at 110 to 120 K/ps, with its pressure corrected to DFT's, to 45% of their starting temperature, and then to 300 K in a few ps. VASP, in r²SCAN+rVV10 without spin, then relaxed each glass's atoms and volume at 0 K. Springs kept the hot anions from pairing. So fast a quench leaves more disorder than a real glass has, and the composition may really crystallise or unmix.", "caution": "Some of these results are doubtful; see the notes after them.", "cell": "Number 4 of 6. One cell's values scatter about the glass's.", "atoms_in_the_cell": {"B": 2, "N": 26, "O": 34, "Si": 23, "Y": 16}, "structure": {"method": "A learned potential's quench, last relaxed in r²SCAN+rVV10 by our DFT code.", "cubic_cell_side_angstrom": 10.961, "positions_angstrom": {"B": [[0.72, 5.49, 4.57], [4.71, 6.53, 5.07]], "N": [[2.63, 0.27, 1.0], [7.45, 6.07, 4.35], [4.37, 6.17, 0.22], [10.62, 8.5, 3.8], [7.33, 0.92, 3.19], [4.76, 1.67, 2.12], [3.72, 9.01, 10.44], [3.28, 4.02, 2.14], [5.57, 3.64, 4.03], [3.65, 1.83, 10.21], [6.44, 7.62, 0.28], [9.12, 6.72, 0.99], [2.26, 8.35, 3.12], [9.93, 1.5, 7.42], [0.25, 9.42, 1.21], [10.7, 7.74, 9.79], [0.75, 3.21, 8.63], [5.12, 8.01, 8.67], [10.01, 0.43, 2.77], [4.78, 6.32, 3.76], [10.74, 5.59, 7.97], [4.67, 6.63, 6.4], [6.66, 5.26, 1.95], [9.03, 10.65, 10.93], [0.9, 0.63, 9.66], [7.42, 0.63, 7.1]], "O": [[1.96, 5.4, 9.57], [5.83, 3.29, 6.83], [1.73, 6.05, 5.35], [3.0, 3.64, 6.39], [1.37, 2.74, 0.51], [2.51, 1.25, 6.59], [4.37, 4.28, 8.74], [5.39, 10.15, 3.18], [10.43, 5.31, 5.12], [10.08, 8.03, 7.06], [0.73, 10.16, 6.61], [8.66, 9.38, 2.3], [5.64, 0.01, 0.69], [3.03, 2.16, 4.03], [7.83, 2.48, 5.41], [7.18, 6.61, 7.54], [6.94, 4.91, 10.43], [2.93, 9.94, 5.36], [7.81, 9.62, 8.7], [10.66, 5.04, 10.72], [9.55, 3.09, 2.7], [1.0, 5.15, 3.28], [0.9, 6.96, 1.31], [5.28, 10.77, 8.59], [5.24, 1.34, 5.41], [8.39, 3.6, 7.6], [6.38, 8.79, 6.25], [8.11, 2.05, 1.03], [7.19, 1.2, 9.65], [0.83, 2.74, 5.04], [1.62, 7.59, 7.68], [9.62, 2.24, 10.02], [8.79, 10.04, 5.04], [2.97, 10.06, 8.04]], "Si": [[10.82, 1.81, 8.93], [8.49, 1.23, 10.63], [4.21, 0.93, 0.62], [6.0, 0.47, 2.29], [9.58, 9.84, 3.66], [10.61, 6.68, 0.23], [6.07, 5.9, 0.51], [6.15, 2.69, 5.34], [0.08, 7.24, 8.17], [9.86, 10.34, 1.36], [0.5, 4.73, 9.27], [6.91, 0.01, 8.55], [2.35, 2.49, 5.49], [8.73, 1.66, 2.61], [2.27, 10.6, 6.67], [4.24, 2.99, 3.04], [1.97, 1.38, 10.78], [8.32, 2.05, 6.99], [0.73, 8.33, 2.4], [4.85, 7.72, 10.47], [4.27, 9.49, 8.9], [5.88, 7.59, 7.19], [6.18, 5.23, 3.6]], "Y": [[8.4, 8.46, 10.41], [7.64, 7.38, 2.5], [10.59, 3.7, 6.68], [4.19, 2.25, 7.9], [3.22, 10.34, 3.12], [9.5, 10.22, 7.11], [1.05, 3.07, 2.68], [2.86, 5.64, 7.46], [3.3, 4.11, 10.74], [6.56, 4.67, 8.31], [8.79, 6.52, 5.94], [6.57, 10.63, 5.11], [2.96, 6.23, 2.4], [1.35, 8.24, 5.36], [1.49, 9.47, 10.32], [8.65, 4.4, 0.97]]}}, "density": {"method": "The volume that VASP's r²SCAN+rVV10 gave after the learned potential's quench.", "known_error": "It was 4% from the measured density (root mean square) in 45 oxide glasses and dense films.", "g_per_cm3": 3.78}, "thermal_conductivity": {"method": "Calculated by the harmonic theory of Allen and Feldman, in r²SCAN+rVV10 without spin, by our plane-wave PAW DFT code. That relaxed the cell's atoms again at its volume, to 0.003 eV/Å, and found its force constants by perturbation theory, at 500 eV and Γ. They were interpolated to 4×4×4 wavevectors, with the long-ranged forces of the Born charges. A mode's diffusivity sums its couplings to the others by the heat flux, and we gave that sum's delta function a Gaussian's standard deviation of 1.4 meV, which is four spacings of the lower half of the modes. The modes have Bose–Einstein statistics, and the structure is frozen at every temperature. Anharmonicity, the long free paths of sound waves, any electrons' heat and a film's interfaces are left out.", "known_error": "It usually reads low, and it failed its check on films. For about 55 bulk oxide glasses at room temperature, it gave a median 0.8 of the measured value, and 0.65 to 1.1 for eight in ten. About a quarter of those were measured as diffusivities, which we multiplied by our own heat capacities. For 19 oxide and nitride films the median was 0.8 too, but that range was 0.5 to 1.6, and it predicted the changes between one laboratory's films no better than assuming none. In–Zn and In–Ga–Zn oxides read 0.45 to 0.75, and no oxide of Hf or Zr could be checked. Other temperatures are nearly unchecked, and the cold values can be much lower still, as Si₃N₄'s was at 100 K.", "cautions": ["Some of these results are doubtful; see the notes after them."], "at_300_k_w_per_m_k": 0.737, "along_x_y_and_z_at_300_k_w_per_m_k": [0.711, 0.69, 0.81], "by_temperature_w_per_m_k": {"100 K": 0.374, "150 K": 0.512, "200 K": 0.611, "250 K": 0.683, "300 K": 0.737, "400 K": 0.809, "500 K": 0.853, "600 K": 0.88}, "notes_on_the_results": {"cautions": ["In this cell, some interpolated modes away from Γ are imaginary, and are left out."]}}, "dielectric_response": {"method": "Perturbation theory in r²SCAN+rVV10 by our DFT code, on a shifted 2×2×2 mesh, with the ions' part from the harmonic modes at Γ. One soft mode can dominate that part in a cell.", "known_error": "These weren't themselves checked against measurements. In 356 oxide cells both constants were a median 2% above those of a method in VASP, whose static constant erred by about 25% against measured oxides. That one was 1.6 to 1.8 times too high for five of nine films with much La or Zr, and only 0.4 to 0.6 of the four highest measured constants, those of Nb₂O₅, SrTa₂O₆, LaLuO₃ and a bismuth borate.", "electronic_dielectric_constant": 3.72, "static_dielectric_constant": 16.2, "mean_born_charges_e": {"B": 2.0, "N": -2.45, "O": -2.08, "Si": 3.1, "Y": 3.69}}, "notes_on_the_results": {"caution": ["In this cell, as last relaxed in r²SCAN+rVV10 by our DFT code, boron has only two neighbours within 2 Å at 1 of 2 sites. The learned potential's fast quench often leaves such atoms, which a real glass needn't have. In r²SCAN+rVV10, cells with them typically have a harmonic mode at 1,800 to 2,100 cm⁻¹, which cells without them lack."]}, "run_times": ["r²SCAN+rVV10 relaxation, perturbation theory with a field and Allen–Feldman sums in our DFT code (101 atoms): 466 s on 16 vCPUs (AMD EPYC)."]}